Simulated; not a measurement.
{"formula": "K2BaPu3O12", "space_group": "P-1", "property": "electric field gradients and quadrupole couplings", "method": {"name": "r²SCAN+U (U = 1 eV on Pu)", "program": "dft", "known_error": "In our tests on 74 crystals, none a known magnet or with a U, 83 quadrupole couplings lay typically 10% from the measured ones, but small ones can be far off, and in four salts with nearly degenerate d orbitals Fe's Mössbauer splittings were mostly 1.6 to 3 times too large."}, "notes": ["The gradients are for atoms at rest. Vzz is the tensor's principal value of largest size. A coupling is the size of eQVzz/h, for the isotope's tabulated quadrupole moment Q (Stone, IAEA, INDC(NDS)-0833, 2021). A site's number counts its element's sites in the structure's order.", "Spin–orbit coupling is left out, which can move the gradients at and beside Pu. In our tests it moved some heavy elements' by next to nothing, and Bi's in Bi₂Se₃ by over half.", "The gradients are those of the magnetic state, whose order, uneven filling of the orbitals or slight distortion can give a site a gradient or an asymmetry that the structure's symmetry forbids. Where it makes a site's atoms differ, the largest is given. An NQR line leaves out the hyperfine field of that order, which would split it.", "The remaining notes are on the crystal's structure and ground state.", "The crystal's structure is within 0.1 Å of space group C2/m.", "With spin–orbit coupling a gap in r²SCAN+U is usually too narrow, so it needn't be nearer the real one than the gap without.", "r²SCAN+U can choose the wrong magnetic order, or give one to a crystal that really has none.", "With a U, an order of the f orbitals can distort a crystal far more than it really does."], "caution": "Some of these results are doubtful; see the notes after them.", "values": {"sites": {"K": {"Vzz_1e21_V_per_m2": 1.68, "asymmetry": 0.12, "Vzz_axis": "at 59° to its shortest bond (to O)", "isotope": "39K", "quadrupole_coupling_size_MHz": 2.46, "highest_NQR_line_MHz": 1.23}, "Ba": {"Vzz_1e21_V_per_m2": 7.79, "asymmetry": 0.51, "isotope": "137Ba", "quadrupole_coupling_size_MHz": 44.5, "highest_NQR_line_MHz": 23.2}, "Pu1": {"Vzz_1e21_V_per_m2": null}, "Pu2": {"Vzz_1e21_V_per_m2": null}, "Pu3": {"Vzz_1e21_V_per_m2": null}, "O1": {"Vzz_1e21_V_per_m2": 4.32, "asymmetry": 0.91, "isotope": "17O", "quadrupole_coupling_size_MHz": 2.67, "highest_NQR_line_MHz": 0.717}, "O2": {"Vzz_1e21_V_per_m2": 4.49, "asymmetry": 0.13, "isotope": "17O", "quadrupole_coupling_size_MHz": 2.78, "highest_NQR_line_MHz": 0.83}, "O3": {"Vzz_1e21_V_per_m2": 5.58, "asymmetry": 0.13, "isotope": "17O", "quadrupole_coupling_size_MHz": 3.46, "highest_NQR_line_MHz": 1.03}, "O4": {"Vzz_1e21_V_per_m2": 4.8, "asymmetry": 0.57, "isotope": "17O", "quadrupole_coupling_size_MHz": 2.97, "highest_NQR_line_MHz": 0.843}, "O5": {"Vzz_1e21_V_per_m2": 5.24, "asymmetry": 0.85, "isotope": "17O", "quadrupole_coupling_size_MHz": 3.24, "highest_NQR_line_MHz": 0.879}, "O6": {"Vzz_1e21_V_per_m2": 5.59, "asymmetry": 0.25, "isotope": "17O", "quadrupole_coupling_size_MHz": 3.46, "highest_NQR_line_MHz": 1.03}}}, "structure": {"cell": {"a": 7.208, "b": 7.227, "c": 7.56, "alpha": 65.09, "beta": 65, "gamma": 68.22}, "sites": [["K", "2i", 0.4165, 0.417, 0.3316], ["Ba", "1a", 0, 0, 0], ["Pu", "1b", 0, 0, 0.5], ["Pu", "1c", 0, 0.5, 0], ["Pu", "1d", 0.5, 0, 0], ["O", "2i", 0.1179, 0.7359, 0.7414], ["O", "2i", 0.1353, 0.1459, 0.526], ["O", "2i", 0.1346, 0.5496, 0.1268], ["O", "2i", 0.2653, 0.2711, 0.8964], ["O", "2i", 0.268, 0.8808, 0.2487], ["O", "2i", 0.4546, 0.8729, 0.8637]], "relaxed_in": "r²SCAN+U (U = 1 eV on Pu)", "starting_structure": "a calculated one from the Alexandria database"}, "ground_state": {"method": "r²SCAN+U", "program": "dft", "energy_above_hull_meV_per_atom": 67, "magnetic_order": "ferrimagnetic", "kind_of_order_is_decided_in_this_method": false}, "notes_on_the_results": {"notes": ["In 10²¹ V/m², Vzz comes out as +122 (asymmetry 0.19) at Pu1, +112 (asymmetry 0.06) at Pu2 and +107 (asymmetry 0.18) at Pu3. That isn't given as a value, since the f shell may be partly filled, and this calculation can't be relied on for which of its orbitals are filled.", "Where the asymmetry is near 1, Vzz's sign and axis say little.", "The remaining notes are on the crystal's structure and ground state.", "The crystal's relaxation began in space group R-3m with 18 atoms in the primitive cell, and didn't keep that symmetry.", "The ground state's moments on plutonium are the spins alone, without the orbital moments that spin–orbit coupling brings. The real moments on plutonium, and their order, may be quite different, or they may vanish.", "The magnetic order is undecided, since the lowest states are too close to rank with confidence.", "The electrons with a U may settle in several states, and this is the lowest that a search found in this cell."]}, "run_times": {"this_property": ["r²SCAN+U single point with electric field gradients (18 atoms, 144 k-points, spin-polarised): 1.7 min on 16 vCPUs (Intel Xeon)."]}}